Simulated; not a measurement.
{"formula": "Cs2AgBiBr6", "space_group": "Fm-3m", "property": "the thermal expansion, the Grüneisen parameter, and the volume and bulk modulus when warm", "method": {"name": "quasi-harmonic phonons, starting from the crystal as relaxed in r²SCAN+rVV10", "program": "The DFT code; the learned potential PET-OMAD; the learned potential PET-MAD; the learned potential PET-OMat", "settings": {"functional": "PBEsol", "axes": false}, "run_in": "PBEsol", "in_general": "Phonons at a few wavevectors are calculated with the crystal pulled and pushed, after relaxing it in the chosen functional. Grüneisen's relation gives the expansion, at the volume of 0 K. Further anharmonicity and magnetic disorder are left out. For 50 simple crystals at 300 K, PBEsol and r²SCAN were typically 5–10% off measurement, and one time in ten a quarter off (Adachi, 2009; Corruccini and Gniewek, 1961; others). The DFT code gives the forces and stresses. Our own scripts take the compliance and the phonons by finite differences, and sum over the modes. Learned potentials, on structures that they relaxed, usually guide the choice of wavevectors and swelling."}, "structure": {"cell": {"a": 11.236}, "sites": [["Cs", "8c", 0.25, 0.25, 0.25], ["Ag", "4a", 0, 0, 0], ["Bi", "4b", 0.5, 0.5, 0.5], ["Br", "24e", 0.2472, 0, 0]], "relaxed_in": "r²SCAN+rVV10", "starting_structure": "a calculated one from the Materials Project"}, "values": {"mean_linear_thermal_expansion_at_300_K_by_PBEsol_in_10⁻⁶/K": null, "mean_linear_thermal_expansion_from_300_to_1000_K_by_PBEsol_in_10⁻⁶/K": null, "mean_Grüneisen_parameter_at_300_K_by_PBEsol": null, "thermal_pressure_coefficient_at_300_K_by_PBEsol_in_MPa/K": null, "Reuss_bulk_modulus_at_300_K_by_PBEsol_in_GPa": null, "heat_capacity_at_constant_pressure_at_300_K_by_PBEsol_in_J/(K·mol_of_atoms)": null, "volume_at_300_K_with_vibrations_by_PBEsol_in_Å³_per_atom": null, "mean_linear_thermal_expansion_at_300_K_in_the_full_quasi-harmonic_approximation_by_PBEsol_in_10⁻⁶/K": null, "share_of_the_positive_part_of_the_expansion_at_300_K_that_modes_with_a_negative_Grüneisen_parameter_cancel_by_PBEsol_in_%": null}, "notes_on_the_results": {"notes": ["Thermal expansion, quasi-harmonic to first order, in the DFT code with PBEsol, after relaxing the crystal again in that method, to 35.01 Å³ per atom. The expansion isn't settled, since at the volume that the crystal has at rest there is an imaginary mode of 17i cm⁻¹ at q = (1/2, 0, 0), which has 100% of its kinetic energy on Br. The energy's curvature along it is −0.082 eV/Å², which here the atoms' finite shifts or the k-points could feign, so whether the crystal is unstable isn't known. Also, in the learned potentials PET-OMAD, PET-MAD and PET-OMat, which relax the structure in place of DFT, the crystal has imaginary modes of 13i, 30i and 21i cm⁻¹ at rest or under a slight strain, and in DFT a frozen phonon at q = (0, 0, 0) that moves Br the furthest lowers its energy by only 0.6 meV per atom with nothing relaxed. This project counts a crystal as unstable only from 1 meV per atom, but the fall might pass that once relaxed, and the quasi-harmonic approximation doesn't hold even for a shallow well. Here q is in the reciprocal axes of the conventional cell."]}, "run_times": {"this_calculation": ["PBEsol single point, 26 runs: from 3 s (10 atoms, 4×4×4 k-mesh) to 83 s (20 atoms, 32 k-points) on 4 vCPUs (Intel Xeon), summing to 14 min.", "PBEsol single point, 24 runs (40 atoms): from 26 s (16 k-points) to 3.3 min (3×3×3 k-mesh) on 16 vCPUs (Intel Xeon), summing to 23 min.", "PBEsol relaxation, 2 runs (10 atoms): 14 s (5×5×5 k-mesh, 2 steps) and 27 s (3×3×3 k-mesh, 5 steps) on 4 vCPUs (Intel Xeon).", "The learned potential PET-OMAD, relaxation, and quasi-harmonic phonons in supercells (10-atom unit cell): 33 s on 4 vCPUs (AMD EPYC).", "The learned potential PET-MAD, relaxation, and quasi-harmonic phonons in supercells (10-atom unit cell): 36 s on 4 vCPUs (AMD EPYC).", "The learned potential PET-OMat, relaxation, and quasi-harmonic phonons in supercells (10-atom unit cell): 33 s on 4 vCPUs (AMD EPYC).", "The learned potential PET-MAD, search for soft phonons and shears in small supercells, with nothing relaxed (10-atom unit cell, 3 irreducible q-points): 25 s on 4 vCPUs (AMD EPYC).", "The learned potential PET-OMat, search for soft phonons and shears in small supercells, with nothing relaxed (10-atom unit cell, 3 irreducible q-points): 21 s on 4 vCPUs (AMD EPYC).", "Together these used 7.3 vCPU-hours."]}}